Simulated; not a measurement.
{"formula": "AgZrSi2O7", "space_group": "C2", "property": "magnetic ordering temperature, exchange couplings and magnons", "method": {"name": "r²SCAN fit to collinear orders' energies, with a classical Monte Carlo", "program": "The DFT code and UppASD 6.0.2", "known_error": "Our tests had too few crystals with such spins to give its error."}, "notes": ["These values belong to the calculated collinear order, which may well not be the real one, and another order would have others.", "The couplings are from the energies of collinear orders, with the relaxed crystal held. 10 runs were made, in cells of up to 22 atoms. The k-meshes have 72 to 84 points.", "The model leaves out anisotropy, which can hold a collinear order against a small gain.", "The Curie–Weiss temperature is much rougher than an ordering temperature, and can have the wrong sign where couplings compete.", "A coupling's neighbours are the number of such pairs that an atom of its first site has, on average.", "With the same couplings, quantum spins S would have mean-field and Curie–Weiss temperatures (S + 1)/S times as large as these classical ones.", "The remaining notes are on the crystal's structure and ground state.", "r²SCAN can choose the wrong magnetic order, or give one to a crystal that really has none."], "caution": "Some of these results are doubtful; see the notes after them.", "values": {"neel_temperature_K": null, "mean_field_temperature_K": null, "curie_weiss_temperature_K": -25, "model_keeps_the_order": false, "magnon_bandwidth_meV": null, "mean_spins_with_what_they_induce_μB": {"Ag": 1.0}, "chief_couplings": [{"pair": "Ag–Ag", "distance_Å": 4.77, "neighbours": 2, "spins": "parallel", "J_meV": -0.08}, {"pair": "Ag–Ag", "distance_Å": 5.49, "neighbours": 4, "spins": "opposed", "J_meV": -0.06}, {"pair": "Ag–Ag", "distance_Å": 6.71, "neighbours": 4, "spins": "opposed", "J_meV": -1.5}, {"pair": "Ag–Ag", "distance_Å": 6.84, "neighbours": 2, "spins": "parallel", "J_meV": -0.09}, {"pair": "Ag–Ag", "distance_Å": 7.35, "neighbours": 2, "spins": "parallel", "J_meV": 0.03}]}, "structure": {"cell": {"a": 6.837, "b": 8.579, "c": 4.77, "beta": 103.77}, "sites": [["Ag", "2a", 0, 0, 0], ["Zr", "2a", 0, 0.6168, 0], ["Si", "4c", 0.2041, 0.2903, 0.4141], ["O", "2b", 0, 0.2321, 0.5], ["O", "4c", 0.1214, 0.8015, 0.2866], ["O", "4c", 0.1718, 0.4559, 0.251], ["O", "4c", 0.2463, 0.6535, 0.7999]], "relaxed_in": "r²SCAN", "starting_structure": "a calculated one from the Open Quantum Materials Database"}, "ground_state": {"method": "r²SCAN", "program": "dft", "energy_above_hull_meV_per_atom": 72, "magnetic_order": "antiferromagnetic"}, "notes_on_the_results": {"notes": ["They are fitted to E = −Σ J e·e over pairs of unit vectors, so a positive J favours parallel spins. There are 5 couplings, out to 7.3 Å, which take in those of longer bonds. They have as many terms as there are energies, so nothing tests the fit. Divalent silver is like divalent copper, for which KCuF₃ came out over four times too warm, and it has hardly been tested here.", "All of one atom's couplings add up to: Ag +5.94 meV. In such a sum each counts as positive where it favours this order. In the model, parallel spins lie 6.2 meV per spin above this order, with the structure held.", "Cooled in UppASD, the model ends in a spiral or canted state, 0.12 meV per spin below this order. That gain is 3.8% of the cooled state's energy. In that state the Ag–Ag pairs at 5.49 Å that are opposed in this order have a mean cosine of −0.22, and the Ag–Ag pairs at 6.84 Å that are parallel in this order have a mean cosine of −0.90.", "In a classical Monte Carlo (UppASD) the cooled state orders at 14 K, against 24 K in mean field. Since that state isn't the collinear order that was calculated, neither of its temperatures is given as a value.", "The remaining notes are on the crystal's structure and ground state.", "Without a U, the gap in r²SCAN of a compound with moments on an open d shell can be several times too narrow."]}, "run_times": {"this_property": ["r²SCAN single point, 10 runs (22 atoms, spin-polarised): from 15 s (75 k-points) to 36 s (84 k-points) on 16 vCPUs (Intel Xeon), summing to 4.1 min.", "UppASD, classical Heisenberg Monte Carlo temperature scan with the model's ground state (2 spins and 14 couplings per cell, supercells of some thousands of spins): 16 s on 16 vCPUs (Intel Xeon).", "Together these used 70 vCPU-minutes."]}}